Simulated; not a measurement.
{"formula": "Mn3GeBr8", "space_group": "R-3m", "property": "Bader charges", "method": {"name": "r²SCAN+U+rVV10 (U = 1.7 eV on Mn), with Bader's analysis of the density", "program": "our DFT code", "known_error": "In our tests on over 100 crystals, our DFT code's and VASP's mean charges of an element differed by 0.01 e in the median, and by about 0.3 e at most, in perchlorates, where our DFT code's match a calculation with all the electrons."}, "notes": ["Sites are numbered by element in the order of the structure's list, and are given only where an element's atoms differ by 0.05 e or more.", "A Bader charge is not an oxidation state: in a salt it's usually smaller, and in an alloy it also counts how the atoms share the space.", "Our own script averages the atoms' charges, and gives any maximum of the density on a bond between two like atoms of a non-metal or metalloid to those atoms.", "The remaining notes are on the crystal's structure and ground state.", "In our tests on five chlorides and bromides, the gap in r²SCAN with a U was up to 1.5 eV too narrow.", "r²SCAN+U+rVV10 can choose the wrong magnetic order, or give one to a crystal that really has none."], "values": {"mean_charges_e": {"Mn": 1.35, "Ge": 1.0, "Br": -0.63}, "charges_of_unlike_sites_e": {"Br1": -0.68, "Br2": -0.62}, "mean_basin_volumes_Å3": {"Mn": 12.3, "Ge": 17.0, "Br": 34.5}}, "structure": {"cell": {"a": 7.806, "c": 18.801}, "sites": [["Mn", "9d", 0.5, 0, 0.5], ["Ge", "3b", 0, 0, 0.5], ["Br", "6c", 0, 0, 0.2469], ["Br", "18h", 0.1615, 0.8385, 0.0848]], "relaxed_in": "r²SCAN+U+rVV10 (U = 1.7 eV on Mn)", "starting_structure": "a calculated one from the Alexandria database"}, "ground_state": {"method": "r²SCAN+U+rVV10", "program": "our DFT code", "energy_above_hull_meV_per_atom": 7, "magnetic_order": "antiferromagnetic"}, "notes_on_the_results": {"notes": ["The remaining notes are on the crystal's structure and ground state.", "The crystal's relaxation began in space group C2/m with 12 atoms in the primitive cell, and ended within 0.03 Å of the higher symmetry of space group R-3m."]}, "run_times": {"this_property": ["Our DFT code, r²SCAN+U+rVV10 single point with Bader charges (24 atoms, 64 k-points, spin-polarised): 39 s on 16 vCPUs (AMD EPYC)."]}}